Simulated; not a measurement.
{"formula": "La2Ir4SnGe3", "space_group": "P-4m2", "property": "plasma frequency and Fermi velocity", "method": {"name": "r²SCAN", "program": "The DFT code and BoltzTraP2 26.3.1", "known_error": "In our tests on 28 metals, its plasma frequencies missed the measured ones by 13% in the median and were mostly too high, most of all in the magnets Fe and FeSn, at 1.7 and 2.6 times the measured."}, "notes": ["BoltzTraP2 interpolated the bands from 252 irreducible k-points. The sums over the Fermi surface are at 300 K, without spin–orbit coupling. The plasma frequency is Drude's, unscreened. All electrons are taken to have one mean free path λ, which isn't calculated. Correlations that make electrons heavier are left out."], "structure": {"cell": {"a": 4.305, "c": 10.477}, "sites": [["La", "2g", 0, 0.5, 0.2471], ["Ir", "1a", 0, 0, 0], ["Ir", "1b", 0.5, 0.5, 0], ["Ir", "2g", 0, 0.5, 0.641], ["Sn", "1c", 0.5, 0.5, 0.5], ["Ge", "1d", 0, 0, 0.5], ["Ge", "2g", 0, 0.5, 0.875]], "relaxed_in": "r²SCAN", "starting_structure": "a calculated one from the Alexandria database"}, "values": {"plasma_frequency_eV": 3.79, "rms_fermi_velocity_1e5_m_per_s": 4.79, "resistivity_times_mean_free_path_1e-16_ohm_m2": 17.4, "lowest_plasma_frequency_eV": 2.3, "highest_plasma_frequency_eV": 4.35, "resistivity_times_mean_free_path_along_best_axis_1e-16_ohm_m2": 13.5, "resistivity_times_mean_free_path_along_worst_axis_1e-16_ohm_m2": 41.7}, "ground_state": {"method": "r²SCAN", "program": "dft", "energy_above_hull_meV_per_atom": 23, "magnetic_order": "none"}, "notes_on_the_results": {"notes": ["The plasma frequency is 4.35 eV in the ab plane and 2.30 along c, with a root mean square of 3.79. On their own k-mesh, these sums have 0.47 states per eV and atom at the Fermi level.", "The resistivity times λ is 13.5 × 10⁻¹⁶ Ω m² in the ab plane and 41.7 along c, with a harmonic mean of 17.4."]}, "run_times": {"this_property": ["r²SCAN single point with band energies (10 atoms, 256 k-points, bands at 50 k-points): 37 s on 4 vCPUs (AMD EPYC).", "r²SCAN single point with band energies, 4 runs (10 atoms, 256 k-points): from 16 s (bands at 115 k-points) to 36 s (bands at 320 k-points) on 16 vCPUs (AMD EPYC), summing to 1.8 min.", "BoltzTraP2, band interpolation and Boltzmann transport, 3 runs (10 atoms, 7 bands): from 4 s (50 irreducible k-points) to 6 s (252 irreducible k-points) on 4 vCPUs (Intel Xeon), summing to 14 s.", "Together these used 32 vCPU-minutes."]}}